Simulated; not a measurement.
{"formula": "Mg8Cu2Zn", "space_group": "Immm", "property": "orbital make-up of the electronic states", "method": {"name": "r²SCAN, with Löwdin's projections of the states", "program": "our DFT code", "known_error": "In our tests on 61 crystals, our DFT code and VASP agreed within 0.05 eV on a centre and 1 point on a share nine times in ten, but another choice of orbitals often changes a share by 10 to 60% of itself, and typically moves a centre by 0.1 eV, or by 0.3 for an early metal's d and 0.7 for a metal's p."}, "notes": ["Our DFT code projects the states on free atoms' orbitals, made orthogonal by Löwdin's method, and our own script averages over energy, so counts and shares are approximate.", "A shell's centre is the mean energy of the middle 80% of its filled states, over all its element's atoms, and its marks are the means around their 10% and 90% points. Its count includes its share of the bonds, so a formally empty shell has one too.", "In our tests against measurement (in arXiv:1505.05245 and arXiv:2007.11150), r²SCAN put the d states of Zn and Cd 1.6 to 3.2 eV too high.", "Energies are from the Fermi level, and states are counted down to −12 eV, or −17 for Zn 3d. A shell may have gaps between its marks, so its centre is a mean and needn't be a level. Weight in a distant band can pull a mark far out, and the centre too.", "Densities of states are of both spins, and are converged to about 5%, except beside narrow peaks and in dips. Those at the Fermi level are averaged over about 0.1 eV, so beside a steep edge they take in its tail."], "caution": "Some of these results are doubtful; see the notes after them.", "structure": {"cell": {"a": 4.47, "b": 7.016, "c": 13.253}, "sites": [["Mg", "4g", 0, 0.297, 0], ["Mg", "4i", 0, 0, 0.1569], ["Mg", "8l", 0, 0.2211, 0.3414], ["Cu", "4j", 0.5, 0, 0.3151], ["Zn", "2b", 0, 0.5, 0.5]], "relaxed_in": "r²SCAN", "starting_structure": "a calculated one from the Alexandria database"}, "values": {"filled_shells": {"Cu 3d": {"electrons_per_atom": 9.9, "centre_eV": -3.21, "lower_mark_eV": -3.6, "upper_mark_eV": -2.8}, "Zn 3d": {"electrons_per_atom": 10.0, "centre_eV": -7.49, "lower_mark_eV": -7.5, "upper_mark_eV": -7.4}}, "states_at_the_fermi_level_per_eV_per_atom": 0.26, "mean_states_per_eV_per_atom_in_ranges_from_the_fermi_level": {"−1.5 to 0 eV": 0.35, "−0.3 to 0 eV": 0.27, "0 to 0.3 eV": 0.28, "0 to 1.5 eV": 0.31}, "shares_at_the_fermi_level_percent": {"Cu 3d": 2, "the rest": 98}, "states_at_the_fermi_level_per_eV_per_atom_of_its_element": {"Cu 3d": 0.034, "Zn 3d": 0.003}}, "ground_state": {"method": "r²SCAN", "program": "our DFT code", "energy_above_hull_meV_per_atom": 66, "magnetic_order": "none"}, "notes_on_the_results": {"notes": ["Within 1.5 eV of the Fermi level the density of states, per eV and atom and averaged over about 0.1 eV, is highest (0.39) at −0.65 eV. Within 1.5 eV of the Fermi level it is lowest (0.25) at −0.05 eV.", "The rest of the states lies in shells that aren't named, such as most elements' outer s, or in no orbital, as between the atoms. At the Fermi level it is so large that the named shells are a poor description. Most metals' empty p shells aren't projected on, so their neighbours' counts and shares take in part of that weight."]}, "run_times": {"this_property": ["Our DFT code, r²SCAN single point with density of states (11 atoms, 9×9×9 k-mesh, 16×16×16 k-mesh for the density of states): 54 s on 16 vCPUs (AMD EPYC)."]}}